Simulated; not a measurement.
{"formula": "YAg2Si2", "space_group": "I4/mmm", "property": "dilute substitutional solute", "of": {"solute": "Mn"}, "method": {"name": "r²SCAN supercell, relaxed in a fixed cell and corrected for its strain", "program": "dft", "known_error": "In pure non-magnetic metals, plain r²SCAN missed 22 measured heats of solution by 0.13 eV on average and up to 0.5, 32 changes of volume by 0.6 Å³ and up to 3.8, with transition metals' the worst, and 18 bindings with a vacancy by 0.07 eV and up to 0.2, and all three heats at saturation were 0.3 to 0.7 eV too high; no compound was checked."}, "notes": ["One atom of Mn took the place of one of Ag or Si or Y in a supercell of 50 atoms that repeats every 9.3 Å, and the atoms were relaxed in the fixed cell. Each of three unlike sites was calculated."], "caution": "Some of these results are doubtful; see the notes after them.", "structure": {"cell": {"a": 4.137, "c": 10.733}, "sites": [["Y", "2a", 0, 0, 0], ["Ag", "4d", 0, 0.5, 0.25], ["Si", "4e", 0, 0, 0.3937]], "relaxed_in": "r²SCAN", "starting_structure": "a calculated one from the Materials Cloud three-dimensional crystals database, as copied in the data set Massive Atomic Diversity"}, "values": {"replaces": "Ag", "heat_of_solution_from_its_element_eV": -0.39, "chemical_potential_of_the_replaced_atom_for_that_heat_from_its_element_eV": -0.08, "heat_of_solution_at_saturation_eV": 0.21, "change_of_volume_Å3_per_solute_atom": -3.0, "solute_moment_μB": 3.5}, "ground_state": {"method": "r²SCAN", "program": "dft", "energy_above_hull_meV_per_atom": 0, "magnetic_order": "none"}, "notes_on_the_results": {"notes": ["Its heat of solution on Ag is −0.39 eV, counted from antiferromagnetic δ-Mn (space group Im-3m, lower in r²SCAN than its usual form), so dissolving it gives off heat. That is for the growth of the host that favours the solute most, with a chemical potential, counted from the element at 0 K, of −0.08 eV for Ag, in equilibrium with elemental Si and solid Y₂AgSi₃ (structure by analogy). The heat would be 1.10 eV on Si and 1.53 eV on Y, in the growth that favours each. So those differences needn't be site preferences. The Mn prefers the site of Ag to that of Si by 1.67 eV where the host is grown poorest in Ag, the site of Ag to that of Si by 1.42 eV where it is poorest in Si, and the site of Ag to that of Si by 1.59 eV where it is poorest in Y. At saturation the heat on Ag is 0.21 eV, with chemical potentials, counted from the elements at 0 K, of −0.53 eV for Mn and 0.00 eV for Ag, in equilibrium with solid YMn₂Si₂ from the Materials Project. The higher the heat at saturation, the less dissolves.", "With the Mn on Ag, relaxing moves the nearest atoms: 4 Si by 0.08 Å inwards; 4 Ag by 0.01 Å inwards. The Mn stays on the site, and as nearest neighbours has 4 Si at 2.50 Å and 4 Ag at 2.91 Å. By the cell's stress and the host's bulk modulus, each atom of Mn would shrink the crystal by 3.0 Å³, or 16% of a mean atom's volume. The Mn has a moment of 3.50 μB. A real solute's may fluctuate or be screened, which this calculation can't show, and its size and heat depend on it. The cell has a net moment of 3.91 μB, along the solute's.", "On Si the Mn would change the volume by +5.1 Å³, has a moment of 3.83 μB, and has 1 Si at 2.32 Å and 4 Ag at 2.63 Å. On Y it would change the volume by −0.6 Å³, ends 0.70 Å off the site, has a moment of 4.20 μB, and has 4 Si at 2.73 Å and 2 Ag at 3.03 Å.", "No site between the atoms was calculated. Each cell was relaxed again after the Mn had been pushed 0.3 Å off its place, so that no symmetry could hold it. That lowered the cell's energy by 0.06 eV for the lone Mn on Y, and the results above are for that form. A lower form may still have been missed. Zero-point motion and the entropy of vibrations are left out."]}, "run_times": {"this_property": ["Choice of a supercell: 4 s on 16 vCPUs (AMD EPYC).", "r²SCAN single point, 11 runs: from 22 s (5 atoms, 1,960 k-points) to 7.9 min (50 atoms, 196 k-points, spin-polarised) on 16 vCPUs (AMD EPYC), summing to 32 min.", "r²SCAN relaxation in a fixed cell, 13 runs (50 atoms, 18 k-points): from 21 s (4 steps) to 2.0 min (spin-polarised, 5 steps) on 16 vCPUs, summing to 13 min.", "Together these used 12 vCPU-hours.", "Its runs, timed or not, include those on the perfect crystal, but not any shared ones behind its elements' energies and its competing phases."]}}